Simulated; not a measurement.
{"material": "Zr₃Cu₄Si₂ on BAs(001)", "family": "metallic compounds on III–V and II–VI semiconductors", "design": {"semiconductor": "BAs", "face": "(001)", "contact": "Zr3Cu4Si2"}, "name": "Zr₃Cu₄Si₂ on BAs(001)", "semiconductor": "BAs", "semiconductor_face": "(001)", "contact": "Zr3Cu4Si2", "contact_structure": "relaxed from COD 1539121", "contact_space_group": "P-62m", "spin": "none, so any magnetic order is left out", "terminating_element": null, "segregated_element": null, "method": "Periodic cells of alternating semiconductor and contact, each with two interfaces and its own orientation of the contact, which takes the strain. The learned potential PET-MAD chose each cell's endings and arrangement. Our DFT code then relaxed all but the semiconductor's middle in r²SCAN (PAW, 480 eV). A barrier joins r²SCAN's Fermi level to the bulk's HSE06 band edges through the electrostatic potential in that middle, with spin–orbit coupling in the valence edge. It and the interface energy are means of the cell's two interfaces. The interface energy is against the bulk semiconductor and the strained contact, whose strain energy is the learned potential's, at the chemical potentials given, and against the pure element for any added atoms. A relaxation has settled once its forces are under 0.12 eV/Å and the next step promises under 0.03 eV, or once they are under 0.35 eV/Å and two steps have gained under 0.03 eV.", "check_against_measurements": {"summary": "This method failed its comparison with measurements on such contacts. Against 47 published barriers of cleanly laid contacts on III–V crystals, nearly all pure metals and two on an antimony-covered face, it was 0.30 eV off (root mean square), and 0.19 eV too low on average. The difference between two contacts on one crystal was 0.22 eV off, which is worse than the 0.17 eV of predicting none, though the difference between two semiconductors under one metal did beat that. These compounds, the ordered alloys and interface energies are unchecked. So these values are this method's, and aren't known to be a real contact's.", "properties": {}}, "notes": ["arsenic's chemical potential is against its layers as r²SCAN relaxed them, which lie much further apart than in grey arsenic", "every interface is clean and at 0 K; the search lets the outer 3 to 4 Å of each crystal mix, which for a reactive metal can take up most or all of the contact, as that may be only 11 Å thick", "the search is short and can miss the lowest arrangement, and the barriers have no image lowering or band bending", "the k-mesh is shifted to leave out the zone's centre, so states at a band's very edge aren't sampled; a negative barrier means that the Fermi level lies in the band, and its size is rough", "VASP supplied the band edges' small steps from the k-mesh to the true extrema, and the spin–orbit shift"], "caution": "Some of these results are doubtful; see the notes after them.", "electron_barrier_eV": 1.04, "hole_barrier_eV": 0.72, "hse06_band_gap_eV": 1.76, "interface_energy_J_per_m2": 0.91, "values_are": "means over the cells", "cells_without_a_result": 0, "barrier_standard_error_eV": 0.08, "barrier_standard_error_is": "from the 0.14 eV by which such a contact's cells usually scatter", "chemical_potentials_against_the_elements_eV": {"B": -0.1, "As": -0.1, "Zr": -0.57, "Cu": -0.42, "Si": -0.85}, "cells": [{"contact_face": "(10-11)", "contact_strains_percent": [6.9, -0.2], "area_angstrom2": 45.8, "formula": "As37B32Cu15Si8Zr16", "electron_barrier_eV": 1.12, "hole_barrier_eV": 0.64, "interface_energy_J_per_m2": 0.71, "rough_electron_barriers_at_the_semiconductors_upper_and_lower_faces_from_the_field_in_its_middle_eV": [0.94, 1.3], "k_mesh": [4, 4, 1], "largest_force_eV_per_angstrom": 0.191, "relaxation_settled": false, "thickest_mixed_layer_angstrom": 0.9, "contact_atoms": 39, "contact_atoms_over_3.6_angstrom_from_the_semiconductors": 24, "structure_from_the_learned_potential": {"lattice_angstrom": [[-6.769, 0.0, 0.0], [-3.384, -6.769, 0.0], [-3.818, -1.549, 35.447]], "species": ["Zr", "Cu", "Si", "Cu", "Zr", "Si", "Cu", "As", "Zr", "Zr", "As", "As", "As", "As", "B", "B", "B", "B", "As", "As", "As", "As", "B", "B", "B", "B", "As", "As", "As", "As", "B", "B", "B", "B", "As", "As", "As", "As", "B", "B", "B", "B", "As", "As", "As", "As", "B", "B", "B", "B", "As", "As", "As", "As", "B", "B", "B", "B", "As", "As", "As", "As", "B", "B", "B", "B", "As", "As", "As", "As", "B", "B", "B", "B", "As", "As", "As", "As", "Zr", "Zr", "Zr", "Zr", "Si", "Cu", "Cu", "Zr", "Si", "Cu", "Zr", "Cu", "Zr", "Cu", "Si", "Zr", "Cu", "Si", "Cu", "Zr", "Cu", "Zr", "Cu", "Si", "Zr", "Cu", "Si", "Cu", "Zr", "Cu"], "cartesian_positions_angstrom": [[-4.812, -1.371, -13.772], [-3.756, -3.899, -13.117], [-6.226, -3.538, -12.765], [-9.723, -6.104, -12.636], [-5.594, -6.114, -12.428], [-2.696, -2.101, -11.924], [-7.133, -1.594, -11.619], [-4.621, -0.276, -11.368], [-8.226, -4.361, -10.931], [-4.755, -2.917, -10.402], [-6.884, -1.782, -9.123], [-3.389, -5.014, -9.071], [-6.699, -5.474, -8.928], [-3.361, -1.281, -8.818], [-5.143, -1.678, -7.806], [-8.468, -5.079, -7.805], [-5.031, -5.093, -7.778], [-1.669, -1.67, -7.749], [-8.455, -3.389, -6.608], [-5.085, -3.379, -6.607], [-8.525, -6.764, -6.576], [-1.629, 0.001, -6.529], [-6.764, 0.007, -5.324], [-3.39, -0.0, -5.414], [-6.769, -3.384, -5.396], [-3.384, -3.387, -5.405], [-3.382, -5.063, -4.176], [-6.773, -5.077, -4.199], [-6.764, -1.699, -4.177], [-3.385, -1.691, -4.202], [-5.077, -1.692, -2.992], [-1.692, -1.692, -2.992], [-5.077, -5.077, -2.992], [-8.461, -5.077, -2.992], [-5.077, 0.0, -1.795], [-1.692, 0.0, -1.795], [-5.077, -3.384, -1.795], [-8.461, -3.384, -1.795], [-3.384, -3.384, -0.598], [-6.769, -3.384, -0.598], [-6.769, 0.0, -0.598], [-3.384, 0.0, -0.598], [-3.384, -1.692, 0.598], [-6.769, -1.692, 0.598], [-3.384, -5.077, 0.598], [-6.769, -5.077, 0.598], [-8.461, -5.077, 1.795], [-5.077, -5.077, 1.795], [-5.077, -1.692, 1.795], [-1.692, -1.692, 1.795], [-8.461, -3.384, 2.992], [-5.077, -3.384, 2.992], [-5.077, 0.0, 2.992], [-1.692, 0.0, 2.992], [-3.385, 0.001, 4.174], [-6.77, -0.003, 4.175], [-3.386, -3.387, 4.196], [-6.77, -3.387, 4.196], [-6.77, -5.102, 5.386], [-3.384, -5.106, 5.383], [-3.385, -1.666, 5.375], [-6.769, -1.672, 5.38], [-5.074, -1.679, 6.566], [-1.697, -1.684, 6.567], [-8.464, -5.092, 6.579], [-5.076, -5.095, 6.58], [-5.065, -3.386, 7.69], [-1.701, -3.374, 7.697], [-8.464, -6.774, 7.828], [-1.696, -0.018, 7.834], [-6.764, -3.361, 8.799], [-3.387, -3.39, 8.852], [-3.42, -0.012, 9.078], [-6.743, -0.007, 9.086], [-6.753, -4.91, 10.157], [-6.712, -1.867, 10.24], [-3.374, -4.92, 10.249], [-3.428, -1.881, 10.294], [-1.695, -0.036, 11.048], [-8.431, -6.73, 11.422], [-8.394, -3.475, 11.847], [-5.096, -3.344, 12.045], [-6.669, -5.35, 13.103], [-4.122, -5.785, 13.289], [-6.654, -1.292, 13.412], [-2.731, -1.145, 13.752], [-3.292, -3.754, 14.118], [-7.516, -3.385, 14.456], [-8.681, -6.049, 14.876], [-4.986, -2.237, 15.157], [-5.354, -5.096, 15.585], [-0.802, -0.984, 15.917], [-3.331, -0.632, 16.297], [-2.642, -3.274, 16.739], [-6.739, -3.246, 16.778], [-3.316, -5.906, 17.279], [-7.596, -5.517, 17.568], [-5.332, -1.429, 18.008], [-4.956, -4.363, 18.348], [-1.921, -0.541, 18.664], [-7.548, -3.222, 19.087], [-3.321, -2.833, 19.353], [-9.457, -5.491, 19.942], [-6.722, -5.437, 19.948], [-6.7, -1.361, 20.44], [-4.234, -0.922, 20.559], [-5.216, -3.597, 21.202], [-1.553, 0.266, 21.452]]}, "structure_relaxed_in_r2scan": {"lattice_angstrom": [[-6.769, 0.0, 0.0], [-3.384, -6.769, 0.0], [-3.608, -0.936, 35.73]], "species": ["Zr", "Cu", "Si", "Cu", "Zr", "Si", "Cu", "As", "Zr", "Zr", "As", "As", "As", "As", "B", "B", "B", "B", "As", "As", "As", "As", "B", "B", "B", "B", "As", "As", "As", "As", "B", "B", "B", "B", "As", "As", "As", "As", "B", "B", "B", "B", "As", "As", "As", "As", "B", "B", "B", "B", "As", "As", "As", "As", "B", "B", "B", "B", "As", "As", "As", "As", "B", "B", "B", "B", "As", "As", "As", "As", "B", "B", "B", "B", "As", "As", "As", "As", "Zr", "Zr", "Zr", "Zr", "Si", "Cu", "Cu", "Zr", "Si", "Cu", "Zr", "Cu", "Zr", "Cu", "Si", "Zr", "Cu", "Si", "Cu", "Zr", "Cu", "Zr", "Cu", "Si", "Zr", "Cu", "Si", "Cu", "Zr", "Cu"], "cartesian_positions_angstrom": [[-4.995, -1.386, -13.827], [-3.963, -4.029, -13.099], [-6.386, -3.613, -12.868], [-9.941, -6.261, -12.647], [-5.809, -6.221, -12.535], [-2.926, -2.146, -12.02], [-7.37, -1.749, -11.725], [-4.791, -0.391, -11.311], [-8.434, -4.479, -11.21], [-4.982, -2.964, -10.438], [-6.873, -1.44, -9.06], [-3.361, -5.238, -9.053], [-6.695, -5.296, -9.046], [-3.381, -1.466, -8.873], [-5.118, -1.666, -7.794], [-8.429, -5.087, -7.829], [-5.047, -5.082, -7.812], [-1.692, -1.669, -7.755], [-8.447, -3.393, -6.618], [-5.083, -3.376, -6.611], [-8.483, -6.745, -6.582], [-1.677, 0.018, -6.553], [-6.766, 0.003, -5.368], [-3.392, 0.007, -5.396], [-6.765, -3.4, -5.4], [-3.381, -3.376, -5.408], [-3.385, -5.07, -4.194], [-6.772, -5.077, -4.188], [-6.768, -1.7, -4.192], [-3.383, -1.683, -4.198], [-5.077, -1.692, -2.992], [-1.692, -1.692, -2.992], [-5.077, -5.077, -2.992], [-8.461, -5.077, -2.992], [-5.077, 0.0, -1.795], [-1.692, 0.0, -1.795], [-5.077, -3.384, -1.795], [-8.461, -3.384, -1.795], [-3.384, -3.384, -0.598], [-6.769, -3.384, -0.598], [-6.769, 0.0, -0.598], [-3.384, 0.0, -0.598], [-3.384, -1.692, 0.598], [-6.769, -1.692, 0.598], [-3.384, -5.077, 0.598], [-6.769, -5.077, 0.598], [-8.461, -5.077, 1.795], [-5.077, -5.077, 1.795], [-5.077, -1.692, 1.795], [-1.692, -1.692, 1.795], [-8.461, -3.384, 2.992], [-5.077, -3.384, 2.992], [-5.077, 0.0, 2.992], [-1.692, 0.0, 2.992], [-3.385, 0.001, 4.179], [-6.769, 0.005, 4.179], [-3.384, -3.383, 4.2], [-6.77, -3.392, 4.196], [-6.77, -5.096, 5.394], [-3.383, -5.087, 5.392], [-3.382, -1.67, 5.383], [-6.771, -1.682, 5.367], [-5.089, -1.684, 6.565], [-1.68, -1.686, 6.571], [-8.464, -5.075, 6.601], [-5.073, -5.085, 6.59], [-5.072, -3.374, 7.738], [-1.694, -3.358, 7.768], [-8.476, -6.78, 7.813], [-1.672, -0.013, 7.816], [-6.747, -3.359, 8.914], [-3.402, -3.336, 8.932], [-3.4, 0.003, 8.992], [-6.742, 0.011, 9.098], [-6.771, -5.007, 10.111], [-6.68, -1.782, 10.305], [-3.4, -4.822, 10.365], [-3.443, -1.758, 10.283], [-1.661, 0.08, 11.218], [-8.389, -6.396, 11.688], [-8.457, -3.107, 12.005], [-5.08, -2.673, 12.417], [-6.62, -4.797, 13.249], [-4.112, -5.224, 13.374], [-6.664, -0.748, 13.636], [-2.623, -0.593, 13.947], [-3.235, -3.229, 14.33], [-7.496, -2.873, 14.668], [-8.65, -5.545, 15.015], [-4.959, -1.7, 15.371], [-5.288, -4.563, 15.757], [-0.729, -0.496, 16.149], [-3.269, -0.101, 16.486], [-2.619, -2.752, 16.945], [-6.713, -2.756, 17.0], [-3.258, -5.394, 17.479], [-7.538, -5.006, 17.776], [-5.276, -0.924, 18.183], [-4.926, -3.862, 18.558], [-1.877, -0.033, 18.856], [-7.485, -2.768, 19.347], [-3.257, -2.343, 19.569], [-9.384, -4.974, 20.133], [-6.69, -4.978, 20.186], [-6.641, -0.853, 20.598], [-4.166, -0.461, 20.783], [-5.218, -3.113, 21.394], [-1.485, 0.747, 21.604]]}}, {"contact_face": "(11-21)", "contact_strains_percent": [5.1, -2.4], "area_angstrom2": 57.3, "formula": "As51B45Cu22Si12Zr20", "electron_barrier_eV": 1.04, "hole_barrier_eV": 0.72, "interface_energy_J_per_m2": 0.91, "k_mesh": [4, 4, 1], "largest_force_eV_per_angstrom": 0.027, "relaxation_settled": true, "thickest_mixed_layer_angstrom": 1.1, "contact_atoms": 54, "contact_atoms_over_3.6_angstrom_from_the_semiconductors": 37, "structure_from_the_learned_potential": {"lattice_angstrom": [[3.384, 6.769, 0.0], [-6.769, 3.384, 0.0], [-3.543, -1.56, 39.155]], "species": ["Zr", "Cu", "Cu", "Zr", "Zr", "Si", "Si", "Cu", "Cu", "Cu", "Cu", "Zr", "Zr", "Zr", "Si", "Si", "Zr", "As", "As", "As", "As", "As", "B", "B", "B", "B", "B", "As", "As", "As", "As", "As", "B", "B", "B", "B", "B", "As", "As", "As", "As", "As", "B", "B", "B", "B", "B", "As", "As", "As", "As", "As", "B", "B", "B", "B", "B", "As", "As", "As", "As", "As", "B", "B", "B", "B", "B", "As", "As", "As", "As", "As", "B", "B", "B", "B", "B", "As", "As", "As", "As", "As", "B", "B", "B", "B", "B", "As", "As", "As", "As", "As", "B", "B", "B", "B", "B", "As", "As", "As", "As", "As", "B", "B", "B", "B", "B", "As", "As", "As", "As", "As", "Zr", "As", "Zr", "Cu", "Cu", "Zr", "Zr", "Si", "Si", "Cu", "Cu", "Zr", "Cu", "Cu", "Zr", "Zr", "Si", "Si", "Cu", "Cu", "Zr", "Cu", "Cu", "Zr", "Zr", "Si", "Si", "Cu", "Cu", "Zr", "Cu", "Cu", "Zr", "Zr", "Si", "Si", "Cu", "Cu"], "cartesian_positions_angstrom": [[-0.79, 7.027, -14.561], [-2.928, 9.36, -14.325], [-3.894, 3.41, -14.29], [-3.983, 6.581, -13.977], [-1.356, 1.793, -13.86], [-1.894, 4.533, -13.745], [1.518, 5.732, -13.733], [-1.302, 8.65, -12.481], [-5.505, 4.548, -12.45], [-1.906, 6.216, -12.171], [0.586, 7.121, -11.864], [0.161, 4.205, -11.821], [-3.688, 8.972, -11.561], [-3.008, 3.514, -11.319], [-4.144, 6.242, -11.222], [-0.745, 1.634, -11.185], [-1.637, 6.91, -9.744], [0.053, 4.87, -9.101], [-3.228, 1.867, -9.058], [-3.47, 4.979, -9.06], [-0.033, 1.286, -8.91], [-3.434, 8.867, -8.848], [-1.656, 5.045, -7.866], [-5.072, 5.046, -7.796], [-1.636, 8.54, -7.774], [1.626, 5.104, -7.758], [-1.694, 1.645, -7.736], [-1.678, 6.766, -6.614], [-5.082, 6.768, -6.622], [-1.668, 3.383, -6.599], [-5.042, 3.396, -6.53], [1.631, 6.757, -6.525], [-0.022, 6.774, -5.352], [-3.352, 3.391, -5.367], [-3.393, 6.759, -5.422], [-6.781, 3.379, -5.378], [0.015, 3.397, -5.395], [-3.387, 1.699, -4.177], [-3.373, 5.083, -4.192], [-3.383, 8.453, -4.197], [-0.001, 1.699, -4.194], [-0.005, 5.076, -4.18], [1.692, 5.077, -2.992], [-1.692, 1.692, -2.992], [-1.692, 5.077, -2.992], [-1.692, 8.461, -2.992], [-5.077, 5.077, -2.992], [1.692, 6.769, -1.795], [-1.692, 3.384, -1.795], [-1.692, 6.769, -1.795], [-5.077, 3.384, -1.795], [1.692, 3.384, -1.795], [-3.384, 6.769, -0.598], [-6.769, 3.384, -0.598], [0.0, 3.384, -0.598], [0.0, 6.769, -0.598], [-3.384, 3.384, -0.598], [-3.384, 8.461, 0.598], [0.0, 1.692, 0.598], [0.0, 5.077, 0.598], [-3.384, 1.692, 0.598], [-3.384, 5.077, 0.598], [-1.692, 5.077, 1.795], [-1.692, 8.461, 1.795], [-5.077, 5.077, 1.795], [1.692, 5.077, 1.795], [-1.692, 1.692, 1.795], [-1.692, 6.769, 2.992], [-5.077, 3.384, 2.992], [-5.077, 6.769, 2.992], [1.692, 6.769, 2.992], [-1.692, 3.384, 2.992], [0.0, 3.381, 4.187], [-0.001, 6.765, 4.189], [-3.384, 3.384, 4.187], [-3.385, 6.77, 4.188], [-3.386, 10.153, 4.186], [-0.002, 5.069, 5.385], [-3.386, 1.691, 5.383], [-3.382, 5.078, 5.384], [-3.388, 8.466, 5.382], [0.002, 1.69, 5.383], [-1.692, 1.697, 6.575], [-1.697, 8.461, 6.576], [1.689, 5.073, 6.579], [-5.074, 5.063, 6.578], [-1.693, 5.077, 6.586], [1.687, 6.777, 7.764], [-5.074, 6.753, 7.764], [-1.695, 6.777, 7.776], [-5.064, 3.372, 7.784], [-1.703, 3.385, 7.787], [-3.386, 10.126, 8.945], [0.005, 3.41, 8.95], [-0.0, 6.832, 8.965], [-3.396, 6.722, 8.97], [-3.385, 3.353, 9.025], [-0.027, 1.685, 10.092], [0.001, 5.162, 10.098], [-3.376, 8.402, 10.129], [-3.361, 5.033, 10.214], [-3.385, 1.694, 10.297], [1.696, 5.136, 11.271], [-5.147, 5.043, 11.326], [-1.607, 5.084, 11.377], [-1.768, 8.369, 11.427], [-1.615, 1.724, 11.457], [1.289, 3.461, 12.345], [-5.612, 3.299, 12.512], [-1.195, 3.456, 12.606], [2.023, 6.771, 12.648], [-1.763, 6.669, 12.704], [-3.973, 5.121, 13.665], [-3.395, 2.66, 14.759], [1.574, 4.686, 14.786], [-0.634, 6.966, 14.936], [-1.521, 0.982, 15.094], [-2.567, 9.517, 15.353], [-1.339, 4.167, 15.382], [0.589, 2.165, 15.463], [-2.931, 6.739, 15.591], [1.008, 6.183, 16.821], [-3.152, 1.894, 16.985], [-4.085, 4.72, 17.106], [0.546, 3.722, 17.426], [-3.839, 7.979, 17.461], [-0.48, 1.029, 17.817], [-1.394, 6.379, 17.847], [-1.761, 3.56, 18.068], [-1.872, 9.176, 18.068], [1.283, 5.527, 19.256], [-4.619, 6.347, 19.201], [-3.077, 1.688, 19.72], [-2.737, 4.786, 19.908], [-5.198, 3.97, 19.897], [-2.834, 7.938, 20.328], [-0.238, 3.157, 20.307], [-0.748, 0.355, 20.486], [-0.749, 5.992, 20.504], [-4.417, 5.765, 21.706], [-3.592, 3.261, 21.754], [1.385, 5.255, 22.151], [-1.696, 1.633, 22.361], [-0.76, 7.588, 22.378], [-1.743, 4.804, 22.771], [-6.002, 3.385, 22.749], [-3.054, 7.342, 23.011], [0.309, 2.816, 22.966], [-3.384, 2.573, 24.231], [0.831, 6.831, 24.169]]}, "structure_relaxed_in_r2scan": {"lattice_angstrom": [[3.384, 6.769, 0.0], [-6.769, 3.384, 0.0], [-3.567, -1.387, 39.245]], "species": ["Zr", "Cu", "Cu", "Zr", "Zr", "Si", "Si", "Cu", "Cu", "Cu", "Cu", "Zr", "Zr", "Zr", "Si", "Si", "Zr", "As", "As", "As", "As", "As", "B", "B", "B", "B", "B", "As", "As", "As", "As", "As", "B", "B", "B", "B", "B", "As", "As", "As", "As", "As", "B", "B", "B", "B", "B", "As", "As", "As", "As", "As", "B", "B", "B", "B", "B", "As", "As", "As", "As", "As", "B", "B", "B", "B", "B", "As", "As", "As", "As", "As", "B", "B", "B", "B", "B", "As", "As", "As", "As", "As", "B", "B", "B", "B", "B", "As", "As", "As", "As", "As", "B", "B", "B", "B", "B", "As", "As", "As", "As", "As", "B", "B", "B", "B", "B", "As", "As", "As", "As", "As", "Zr", "As", "Zr", "Cu", "Cu", "Zr", "Zr", "Si", "Si", "Cu", "Cu", "Zr", "Cu", "Cu", "Zr", "Zr", "Si", "Si", "Cu", "Cu", "Zr", "Cu", "Cu", "Zr", "Zr", "Si", "Si", "Cu", "Cu", "Zr", "Cu", "Cu", "Zr", "Zr", "Si", "Si", "Cu", "Cu"], "cartesian_positions_angstrom": [[-0.782, 6.931, -14.541], [-2.914, 9.245, -14.358], [-3.872, 3.309, -14.31], [-3.978, 6.457, -13.98], [-1.314, 1.709, -13.886], [-1.884, 4.435, -13.741], [1.515, 5.632, -13.752], [-1.275, 8.558, -12.464], [-5.493, 4.499, -12.454], [-1.903, 6.115, -12.161], [0.611, 7.043, -11.919], [0.179, 4.131, -11.816], [-3.645, 8.859, -11.623], [-3.01, 3.407, -11.28], [-4.136, 6.166, -11.185], [-0.761, 1.506, -11.19], [-1.646, 6.863, -9.792], [0.097, 4.872, -9.12], [-3.266, 1.811, -9.01], [-3.472, 4.99, -9.045], [-0.054, 1.312, -8.885], [-3.412, 8.912, -8.88], [-1.633, 5.06, -7.87], [-5.085, 5.063, -7.784], [-1.648, 8.556, -7.774], [1.662, 5.118, -7.773], [-1.706, 1.654, -7.715], [-1.682, 6.78, -6.615], [-5.074, 6.783, -6.618], [-1.675, 3.393, -6.605], [-5.055, 3.41, -6.53], [1.638, 6.758, -6.521], [-0.026, 6.778, -5.355], [-3.358, 3.406, -5.371], [-3.387, 6.767, -5.412], [-6.781, 3.387, -5.37], [0.011, 3.405, -5.399], [-3.387, 1.704, -4.18], [-3.376, 5.091, -4.188], [-3.382, 8.458, -4.193], [-0.003, 1.703, -4.192], [-0.008, 5.079, -4.181], [1.692, 5.077, -2.992], [-1.692, 1.692, -2.992], [-1.692, 5.077, -2.992], [-1.692, 8.461, -2.992], [-5.077, 5.077, -2.992], [1.692, 6.769, -1.795], [-1.692, 3.384, -1.795], [-1.692, 6.769, -1.795], [-5.077, 3.384, -1.795], [1.692, 3.384, -1.795], [-3.384, 6.769, -0.598], [-6.769, 3.384, -0.598], [0.0, 3.384, -0.598], [0.0, 6.769, -0.598], [-3.384, 3.384, -0.598], [-3.384, 8.461, 0.598], [0.0, 1.692, 0.598], [0.0, 5.077, 0.598], [-3.384, 1.692, 0.598], [-3.384, 5.077, 0.598], [-1.692, 5.077, 1.795], [-1.692, 8.461, 1.795], [-5.077, 5.077, 1.795], [1.692, 5.077, 1.795], [-1.692, 1.692, 1.795], [-1.692, 6.769, 2.992], [-5.077, 3.384, 2.992], [-5.077, 6.769, 2.992], [1.692, 6.769, 2.992], [-1.692, 3.384, 2.992], [0.001, 3.384, 4.182], [-0.001, 6.768, 4.184], [-3.384, 3.385, 4.183], [-3.386, 6.77, 4.183], [-3.387, 10.156, 4.181], [-0.004, 5.074, 5.377], [-3.387, 1.692, 5.376], [-3.384, 5.079, 5.376], [-3.39, 8.467, 5.372], [0.001, 1.693, 5.373], [-1.69, 1.701, 6.562], [-1.701, 8.464, 6.563], [1.686, 5.079, 6.566], [-5.074, 5.069, 6.564], [-1.695, 5.082, 6.574], [1.684, 6.783, 7.75], [-5.077, 6.759, 7.748], [-1.697, 6.782, 7.762], [-5.07, 3.377, 7.765], [-1.705, 3.388, 7.769], [-3.39, 10.134, 8.928], [0.003, 3.411, 8.93], [-0.003, 6.835, 8.951], [-3.396, 6.734, 8.951], [-3.39, 3.366, 8.993], [-0.032, 1.69, 10.083], [0.002, 5.152, 10.079], [-3.385, 8.419, 10.113], [-3.37, 5.044, 10.183], [-3.391, 1.714, 10.265], [1.688, 5.141, 11.25], [-5.151, 5.041, 11.305], [-1.617, 5.098, 11.341], [-1.768, 8.392, 11.415], [-1.62, 1.732, 11.426], [1.324, 3.458, 12.338], [-5.592, 3.329, 12.519], [-1.22, 3.472, 12.577], [2.011, 6.76, 12.606], [-1.755, 6.686, 12.646], [-3.904, 5.092, 13.747], [-3.374, 2.605, 14.823], [1.603, 4.639, 14.786], [-0.611, 6.874, 14.982], [-1.482, 0.945, 15.135], [-2.525, 9.43, 15.432], [-1.322, 4.102, 15.452], [0.615, 2.111, 15.542], [-2.895, 6.674, 15.679], [1.042, 6.124, 16.825], [-3.127, 1.847, 17.055], [-4.049, 4.645, 17.159], [0.568, 3.684, 17.49], [-3.824, 7.928, 17.529], [-0.489, 0.971, 17.867], [-1.326, 6.342, 17.9], [-1.733, 3.526, 18.142], [-1.862, 9.135, 18.14], [1.273, 5.56, 19.309], [-4.592, 6.291, 19.23], [-3.075, 1.705, 19.797], [-2.716, 4.78, 19.976], [-5.205, 3.949, 19.962], [-2.873, 7.924, 20.38], [-0.184, 3.161, 20.359], [-0.747, 0.365, 20.563], [-0.753, 6.006, 20.582], [-4.434, 5.811, 21.775], [-3.604, 3.275, 21.808], [1.363, 5.312, 22.233], [-1.693, 1.676, 22.421], [-0.781, 7.611, 22.449], [-1.782, 4.807, 22.838], [-5.984, 3.43, 22.823], [-3.076, 7.382, 23.09], [0.302, 2.857, 23.045], [-3.407, 2.654, 24.284], [0.83, 6.883, 24.235]]}}, {"contact_face": "(11-21)", "contact_strains_percent": [5.1, -2.4], "area_angstrom2": 57.3, "formula": "As45B40Cu22Si12Zr21", "electron_barrier_eV": 0.95, "hole_barrier_eV": 0.81, "interface_energy_J_per_m2": 1.11, "rough_electron_barriers_at_the_semiconductors_upper_and_lower_faces_from_the_field_in_its_middle_eV": [0.81, 1.1], "k_mesh": [4, 4, 1], "largest_force_eV_per_angstrom": 0.063, "relaxation_settled": true, "thickest_mixed_layer_angstrom": 0.2, "contact_atoms": 55, "contact_atoms_over_3.6_angstrom_from_the_semiconductors": 37, "structure_from_the_learned_potential": {"lattice_angstrom": [[3.384, 6.769, 0.0], [-6.769, 3.384, 0.0], [0.663, 3.562, 36.546]], "species": ["Zr", "Cu", "Cu", "Zr", "Zr", "Si", "Si", "Cu", "Cu", "Cu", "Cu", "Zr", "Zr", "Zr", "Si", "Si", "As", "Zr", "As", "As", "As", "As", "B", "B", "B", "B", "B", "As", "As", "As", "As", "As", "B", "B", "B", "B", "B", "As", "As", "As", "As", "As", "B", "B", "B", "B", "B", "As", "As", "As", "As", "As", "B", "B", "B", "B", "B", "As", "As", "As", "As", "As", "B", "B", "B", "B", "B", "As", "As", "As", "As", "As", "B", "B", "B", "B", "B", "As", "As", "As", "As", "As", "B", "B", "B", "B", "B", "As", "As", "As", "As", "As", "B", "B", "B", "B", "B", "As", "As", "As", "As", "As", "Zr", "Zr", "Zr", "Cu", "Cu", "Zr", "Zr", "Si", "Si", "Cu", "Cu", "Zr", "Cu", "Cu", "Zr", "Zr", "Si", "Si", "Cu", "Cu", "Zr", "Cu", "Cu", "Zr", "Zr", "Si", "Si", "Cu", "Cu", "Zr", "Cu", "Cu", "Zr", "Zr", "Si", "Si", "Cu", "Cu"], "cartesian_positions_angstrom": [[1.128, 7.309, -14.355], [0.182, 2.704, -14.086], [-5.805, 3.618, -14.072], [-3.997, 7.852, -13.672], [-2.637, 3.739, -13.599], [-0.136, 4.976, -13.465], [-1.265, 8.402, -13.4], [-0.636, 1.112, -12.397], [-4.679, 5.308, -12.263], [1.275, 5.934, -11.89], [-2.919, 1.64, -11.738], [-1.635, 6.34, -11.427], [-0.232, 3.397, -11.204], [-2.476, 9.606, -11.194], [-4.34, 7.367, -10.996], [-3.217, 3.879, -10.897], [-0.749, 8.344, -9.561], [1.527, 7.044, -9.492], [0.231, 1.791, -9.088], [-0.184, 4.988, -9.011], [-3.244, 5.207, -8.976], [-3.563, 8.382, -8.92], [-4.974, 5.118, -7.821], [1.54, 5.094, -7.787], [-1.838, 8.412, -7.785], [-1.462, 1.723, -7.752], [-1.699, 5.06, -7.689], [-5.056, 3.385, -6.648], [1.672, 3.394, -6.569], [-1.683, 3.358, -6.567], [1.683, 6.79, -6.56], [-1.691, 6.768, -6.555], [-0.012, 6.795, -5.369], [-3.391, 3.352, -5.399], [-3.389, 6.79, -5.378], [-6.734, 3.382, -5.401], [0.0, 3.378, -5.361], [-3.389, 1.699, -4.174], [-3.391, 5.072, -4.206], [-3.379, 8.467, -4.185], [0.003, 1.686, -4.186], [0.005, 5.08, -4.185], [1.692, 5.077, -2.992], [-1.692, 1.692, -2.992], [-1.692, 5.077, -2.992], [-1.692, 8.461, -2.992], [-5.077, 5.077, -2.992], [1.692, 6.769, -1.795], [-1.692, 3.384, -1.795], [-1.692, 6.769, -1.795], [-5.077, 3.384, -1.795], [1.692, 3.384, -1.795], [-3.384, 6.769, -0.598], [-6.769, 3.384, -0.598], [0.0, 3.384, -0.598], [0.0, 6.769, -0.598], [-3.384, 3.384, -0.598], [-3.384, 8.461, 0.598], [0.0, 1.692, 0.598], [0.0, 5.077, 0.598], [-3.384, 1.692, 0.598], [-3.384, 5.077, 0.598], [-1.692, 5.077, 1.795], [-1.692, 8.461, 1.795], [-5.077, 5.077, 1.795], [1.692, 5.077, 1.795], [-1.692, 1.692, 1.795], [-1.692, 6.769, 2.992], [-5.077, 3.384, 2.992], [-5.077, 6.769, 2.992], [1.692, 6.769, 2.992], [-1.692, 3.384, 2.992], [0.001, 3.388, 4.189], [-0.003, 6.769, 4.186], [-3.384, 3.379, 4.186], [-3.386, 6.761, 4.187], [-3.385, 10.155, 4.184], [0.0, 5.084, 5.386], [-3.391, 1.688, 5.382], [-3.382, 5.064, 5.385], [-3.389, 8.459, 5.372], [0.006, 1.696, 5.384], [-1.696, 1.701, 6.565], [1.695, 5.083, 6.569], [-1.709, 8.469, 6.577], [-5.064, 5.044, 6.585], [-1.691, 5.074, 6.593], [-5.07, 6.759, 7.733], [1.735, 6.792, 7.753], [-1.698, 3.385, 7.768], [-1.712, 6.785, 7.774], [-5.107, 3.345, 7.798], [0.071, 6.795, 8.93], [0.012, 3.313, 8.928], [-3.395, 3.371, 8.977], [-0.012, 0.009, 9.037], [-3.478, 6.801, 9.032], [0.221, 5.029, 9.997], [-3.755, 5.04, 10.174], [-3.229, 1.718, 10.238], [0.126, 1.654, 10.288], [-3.572, 8.593, 10.402], [-1.698, 6.743, 10.695], [-1.643, 3.63, 11.235], [1.203, 4.999, 12.472], [-0.123, 0.41, 12.826], [-2.684, 8.066, 12.827], [-4.338, 5.36, 12.942], [0.351, 8.113, 13.033], [-1.418, 5.912, 13.203], [-0.244, 2.746, 13.318], [-5.016, 2.96, 14.441], [2.614, 5.529, 14.574], [-2.186, 3.88, 14.892], [0.165, 6.048, 15.079], [1.049, 3.608, 15.121], [-2.625, 7.013, 15.46], [-0.653, 1.162, 15.495], [-4.596, 4.976, 15.687], [-0.097, 8.343, 15.714], [-0.581, 4.426, 16.903], [1.918, 5.263, 16.932], [-5.343, 2.846, 17.361], [-3.021, 4.975, 17.547], [-2.206, 2.525, 17.562], [-0.466, 6.816, 17.966], [0.961, 2.587, 17.962], [-1.02, 0.528, 18.159], [-3.267, 7.284, 18.158], [-3.753, 3.386, 19.398], [-1.248, 4.214, 19.351], [1.613, 5.159, 19.795], [-6.187, 3.914, 20.014], [-1.978, 8.244, 20.016], [-3.64, 5.785, 20.444], [-2.222, 1.526, 20.415], [-0.819, 6.256, 20.646], [0.315, 2.831, 20.632], [-3.534, 9.048, 21.791], [-4.424, 3.154, 21.911]]}, "structure_relaxed_in_r2scan": {"lattice_angstrom": [[3.384, 6.769, 0.0], [-6.769, 3.384, 0.0], [0.785, 3.642, 36.581]], "species": ["Zr", "Cu", "Cu", "Zr", "Zr", "Si", "Si", "Cu", "Cu", "Cu", "Cu", "Zr", "Zr", "Zr", "Si", "Si", "As", "Zr", "As", "As", "As", "As", "B", "B", "B", "B", "B", "As", "As", "As", "As", "As", "B", "B", "B", "B", "B", "As", "As", "As", "As", "As", "B", "B", "B", "B", "B", "As", "As", "As", "As", "As", "B", "B", "B", "B", "B", "As", "As", "As", "As", "As", "B", "B", "B", "B", "B", "As", "As", "As", "As", "As", "B", "B", "B", "B", "B", "As", "As", "As", "As", "As", "B", "B", "B", "B", "B", "As", "As", "As", "As", "As", "B", "B", "B", "B", "B", "As", "As", "As", "As", "As", "Zr", "Zr", "Zr", "Cu", "Cu", "Zr", "Zr", "Si", "Si", "Cu", "Cu", "Zr", "Cu", "Cu", "Zr", "Zr", "Si", "Si", "Cu", "Cu", "Zr", "Cu", "Cu", "Zr", "Zr", "Si", "Si", "Cu", "Cu", "Zr", "Cu", "Cu", "Zr", "Zr", "Si", "Si", "Cu", "Cu"], "cartesian_positions_angstrom": [[1.147, 7.262, -14.312], [0.148, 2.651, -14.073], [-5.85, 3.545, -14.046], [-4.02, 7.741, -13.648], [-2.652, 3.719, -13.584], [-0.133, 4.936, -13.44], [-1.274, 8.349, -13.396], [-0.639, 1.102, -12.348], [-4.66, 5.246, -12.223], [1.31, 5.888, -11.85], [-2.91, 1.585, -11.738], [-1.644, 6.338, -11.435], [-0.214, 3.385, -11.188], [-2.534, 9.544, -11.21], [-4.33, 7.297, -10.961], [-3.192, 3.797, -10.865], [-0.786, 8.385, -9.596], [1.53, 7.112, -9.446], [0.248, 1.775, -9.106], [-0.161, 5.005, -9.025], [-3.23, 5.203, -8.986], [-3.584, 8.385, -8.933], [-4.97, 5.119, -7.832], [1.53, 5.105, -7.776], [-1.841, 8.429, -7.803], [-1.592, 1.758, -7.748], [-1.684, 5.066, -7.7], [-5.06, 3.39, -6.653], [1.673, 3.398, -6.585], [-1.678, 3.384, -6.553], [1.679, 6.803, -6.547], [-1.684, 6.778, -6.57], [-0.013, 6.794, -5.362], [-3.393, 3.363, -5.397], [-3.389, 6.793, -5.389], [-6.741, 3.385, -5.404], [0.005, 3.38, -5.359], [-3.391, 1.7, -4.175], [-3.392, 5.077, -4.205], [-3.378, 8.468, -4.19], [0.006, 1.687, -4.187], [0.004, 5.082, -4.183], [1.692, 5.077, -2.992], [-1.692, 1.692, -2.992], [-1.692, 5.077, -2.992], [-1.692, 8.461, -2.992], [-5.077, 5.077, -2.992], [1.692, 6.769, -1.795], [-1.692, 3.384, -1.795], [-1.692, 6.769, -1.795], [-5.077, 3.384, -1.795], [1.692, 3.384, -1.795], [-3.384, 6.769, -0.598], [-6.769, 3.384, -0.598], [0.0, 3.384, -0.598], [0.0, 6.769, -0.598], [-3.384, 3.384, -0.598], [-3.384, 8.461, 0.598], [0.0, 1.692, 0.598], [0.0, 5.077, 0.598], [-3.384, 1.692, 0.598], [-3.384, 5.077, 0.598], [-1.692, 5.077, 1.795], [-1.692, 8.461, 1.795], [-5.077, 5.077, 1.795], [1.692, 5.077, 1.795], [-1.692, 1.692, 1.795], [-1.692, 6.769, 2.992], [-5.077, 3.384, 2.992], [-5.077, 6.769, 2.992], [1.692, 6.769, 2.992], [-1.692, 3.384, 2.992], [-0.001, 3.389, 4.188], [-0.004, 6.772, 4.183], [-3.386, 3.383, 4.184], [-3.387, 6.766, 4.185], [-3.385, 10.158, 4.183], [-0.009, 5.087, 5.382], [-3.396, 1.69, 5.378], [-3.389, 5.07, 5.38], [-3.39, 8.464, 5.368], [-0.001, 1.697, 5.383], [-1.707, 1.707, 6.562], [1.689, 5.095, 6.555], [-1.711, 8.467, 6.575], [-5.07, 5.055, 6.581], [-1.705, 5.078, 6.588], [-5.086, 6.776, 7.721], [1.717, 6.795, 7.747], [-1.721, 3.39, 7.772], [-1.722, 6.784, 7.778], [-5.107, 3.351, 7.796], [0.058, 6.795, 8.928], [0.009, 3.326, 8.903], [-3.422, 3.375, 9.008], [-0.029, 0.017, 9.002], [-3.506, 6.814, 9.025], [0.202, 5.03, 10.021], [-3.824, 5.061, 10.199], [-3.216, 1.716, 10.266], [0.1, 1.684, 10.213], [-3.562, 8.593, 10.351], [-1.704, 6.757, 10.727], [-1.712, 3.696, 11.305], [1.163, 4.975, 12.485], [-0.08, 0.338, 12.924], [-2.74, 8.024, 12.853], [-4.345, 5.338, 12.985], [0.376, 8.115, 13.05], [-1.436, 5.92, 13.22], [-0.26, 2.7, 13.298], [-5.007, 2.928, 14.514], [2.572, 5.479, 14.598], [-2.179, 3.865, 14.914], [0.14, 6.024, 15.115], [0.999, 3.568, 15.16], [-2.618, 7.029, 15.491], [-0.643, 1.106, 15.501], [-4.583, 4.966, 15.732], [-0.084, 8.324, 15.756], [-0.592, 4.413, 16.927], [1.968, 5.264, 16.978], [-5.284, 2.84, 17.422], [-3.002, 4.987, 17.593], [-2.178, 2.507, 17.6], [-0.418, 6.777, 17.991], [0.976, 2.612, 17.982], [-0.971, 0.53, 18.205], [-3.222, 7.288, 18.211], [-3.7, 3.396, 19.434], [-1.163, 4.229, 19.404], [1.678, 5.17, 19.861], [-6.118, 3.934, 20.056], [-1.905, 8.242, 20.056], [-3.558, 5.772, 20.489], [-2.159, 1.568, 20.458], [-0.737, 6.273, 20.698], [0.401, 2.84, 20.693], [-3.465, 9.042, 21.824], [-4.304, 3.179, 21.942]]}}], "notes_on_the_results": {"notes": ["in cells 1, 2 and 3 the two interfaces together are rich in the semiconductor's anions, as the search could choose among a face's endings and add atoms; a real contact with fewer to draw on could have another barrier", "the relaxation of cell 1 stopped before it had settled, so those values aren't a fully relaxed interface's", "the chemical potentials given are in the middle of the range that the two crystals allow; the search could add or remove atoms at those, as if from a reservoir, and the interface energy includes what that gained; had the two crystals been their only source, with pure elements left over, the same cells would give about 1.6 J/m², or less if those elements reacted in turn"]}, "run_times": ["structure search with the learned potential PET-MAD, 3 runs (108 to 150 atoms): 659 to 772 s each on 16 vCPUs (AMD EPYC).", "r²SCAN relaxation in our DFT code, 3 runs (108 to 150 atoms): 172 to 279 s each on 16 vCPUs (AMD EPYC, Intel Xeon).", "r²SCAN single point in our DFT code (108 atoms): 293 s on 16 vCPUs (AMD EPYC).", "r²SCAN single point in our DFT code, 2 runs (140 to 150 atoms): 246 to 275 s each on 16 vCPUs (AMD EPYC)."]}